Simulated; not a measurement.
{"molecule": "Co(allyl)(CO)2", "what": "How (allyl)dicarbonylcobalt ionises, takes up an electron and breaks into ions, in the gas", "formula": "C5H5CoO2", "ligands": {"allyl": "allyl", "CO": "carbonyl"}, "about": "Each species is calculated as one molecule in vacuum, in its lowest form found. Molecules are chosen to fill series, and some have never been made.", "series": ["The ions of M(allyl)(CO)2, in the gas", "The ions of Co(CO)2X, in the gas", "The ions of Co(allyl)(CO)ₙ, in the gas", "Ions by the loss of allyl from M(allyl)(CO)2, in the gas", "Ions by the loss of X from Co(CO)2X, in the gas", "Ions by the loss of allyl from Co(allyl)(CO)ₙ, in the gas", "Ions by the loss of CO from M(allyl)(CO)2, in the gas", "Ions by the loss of CO from Co(CO)2X, in the gas", "Ions by the loss of CO from Co(allyl)(CO)ₙ, in the gas"], "method": {"program": "PySCF 2.15.1, with density fitting. Our own code converges most of its orbitals, by direct minimisation, moves the atoms, and does some of its sums in a faster order.", "structures": "Relaxed in ωB97X-D3(BJ) and def2-TZVP (def2-SVP on C and H past 12 atoms), with core potentials beyond Kr, and with diffuse s and p functions for an anion. Differences of its forces gave the harmonic vibrations. Hirshfeld's charges and spins rest on spherical, spin-restricted Hartree–Fock atoms in their ground configurations, with fractional fillings.", "search": "A neutral's shapes, conformers and spins were searched with the learned potential OrbMol-v2, and then with DFT. Each ion was relaxed in its likely spins, first in def2-SVP, from the neutral's structure, from forms that the potential proposed and, with up to 8 atoms, from stretched and bent ones. It's the lowest form that any start reached, even if its bonds changed. Other isomers weren't searched for, and may lie lower.", "energies": "Differences of single points on those structures, with all electrons and scalar relativity (X2C), in x2c-TZVPPall with diffuse s, p and d functions (on H, x2c-TZVPall with a diffuse s). Each electronic state is the lowest found in ωB97X-D3(BJ), and the other methods start from it. Open shells are unrestricted, and so is a singlet where that was found to lower it. The main method is ωB97M-V, whose VV10 term is added after convergence, and B2GP-PLYP is a double hybrid. Each species has the spin that is lowest in ωB97M-V, unless all three other functionals put another lower. PBE0, and r²SCAN more so, tend to spread a hole or an extra electron too widely, which makes such ions too stable. An anion counts only if it holds its electron, in ωB97M-V and at its own structure, since the energy of one that doesn't depends on the basis.", "CCSD(T)": "On BHandHLYP's determinant of the same state, in x2c-QZVPPall with diffuse s to f functions (on H, x2c-TZVPPall with diffuse s and p). The empty orbitals are cut to the natural ones with fillings over about 10⁻⁴, and MP2 adds the rest. The valence is correlated, with the outer core of groups 1 to 12 and the filled d shell of groups 13 and 14. It isn't extrapolated to a complete basis.", "shared_terms": "Every method's value includes the same spin–orbit shift, from two-component X2C with Boettger's screening, in a split-valence basis, with 30% exact and 70% non-collinear Slater exchange, whose spin part is scaled where a transition metal's spin would otherwise change. In tests that scaling itself lowered a state by up to 0.14 eV (2% of an ionisation energy), and which states had it isn't recorded. The shift can also miss much of a degenerate level's lowering, which matters most in small radicals of heavy metals. Adiabatic values and thresholds are for 0 K, with the same unscaled zero-point energies. Vertical ones have none. An affinity is positive where the anion lies below the neutral.", "neutrals_whose_search_was_refined_in_PBE0-D3(BJ)_in_dft": ["Co(allyl)(CO)2", "Co(CO)2", "allyl", "CO"]}, "checks_against_measurements": ["On 24 measured vertical ionisation energies of transition metals' compounds (d⁰ and d¹⁰ halides and oxides, metallocenes and two carbonyls), ωB97M-V is off by a mean of 0.22 eV (2.3%), which passes the limit of 5% that was set beforehand, as do its trends. It had no case like this one, so this counts as unchecked.", "On 23 measured adiabatic ionisation energies of transition metals' compounds (small oxides, carbonyls, Cp compounds and three monofluorides), ωB97M-V is off by a mean of 0.22 eV (2.9%), which passes the limit of 5% that was set beforehand, as do its trends. It had no case like this one, so this counts as unchecked.", "On 36 measured adiabatic electron affinities of transition metals' compounds (mostly oxides and carbonyls, with only two halides), ωB97M-V is off by a mean of 0.20 eV (9.8%), which passes the limit of 12% that was set beforehand, as do its trends. It had no case like this one, so this counts as unchecked.", "On 14 measured vertical detachment energies (two thirds of them of metal halides' closed-shell anions), ωB97M-V is off by a mean of 0.13 eV (2.7%), but that is too few to judge. It gave no value for 1 more. Its mean signed error is -2.0%, and its largest is 0.22 eV. Its differences between related molecules are 17% off, and 5 of the 5 that are clearly not zero have the right sign. The other methods' mean errors are PBE0-D3(BJ) 11.1% on 14, r²SCAN-D4 15.0% on 14, B2GP-PLYP-D3(BJ) 5.4% on 14, CCSD(T) 1.2% on 14.", "On 16 measured thresholds of dissociative ionisation (of halomethanes, three hydrides and three carbonyls), ωB97M-V is off by a mean of 0.25 eV (2.1%), which passes the limit of 3% that was set beforehand, as do its trends. It had no case like this one, so this counts as unchecked.", "Vertical affinities and the other thresholds have no check of their own."], "check_of_the_search": "120 of these molecules, of up to 25 atoms, were drawn at random and calculated again from other starts, with twice the search. Of 63 main-group ones, 59 kept their ionisation energies and adiabatic affinity within 0.05 eV (about 0.5% of an ionisation energy), and in 1 a value changed by over 0.2 eV or only one search found the ion. Of 57 with a transition metal, 54 kept their ionisation energies and adiabatic affinity within 0.05 eV (about 0.5% of an ionisation energy), and in none a value changed by over 0.2 eV or only one search found the ion.", "check_in_a_second_code": "Psi4 1.11 repeated ωB97M-V's single points for 56 small molecules drawn at random, from its own first guess and with no search for the electronic state. Of 99 adiabatic ionisation energies and affinities, 88 agree within 0.02 eV (about 0.2% of an ionisation energy, or 1% of an affinity), and 9 differ by over 0.1 eV. In 8 of those Psi4's total energies are the higher, as they would be if it stopped in a higher state. The median difference is 0.3 meV. ", "doubts": ["Some of these results are doubtful; see the notes after them."], "ionisation": {"vertical_ionisation_energy": {"eV": {"ωB97M-V": 6.86, "PBE0-D3(BJ)": 6.95, "r²SCAN-D4": 7.27, "B2GP-PLYP-D3(BJ)": 7.96, "CCSD(T)": 7.38}, "agreement": "They agree on its sign, and span 1.10 eV (16% of ωB97M-V's).", "of_which_eV": {"spin–orbit": 0.0}}, "adiabatic_ionisation_energy": {"eV": {"ωB97M-V": 6.57, "PBE0-D3(BJ)": 6.78, "r²SCAN-D4": 7.21, "B2GP-PLYP-D3(BJ)": 8.01, "CCSD(T)": 7.24}, "agreement": "They agree on its sign, and span 1.44 eV (22% of ωB97M-V's).", "of_which_eV": {"zero-point": 0.0, "spin–orbit": 0.0}}, "the_ion's_relaxation_from_the_neutral's_structure_in_ωB97M-V_eV": -0.29, "the_orbital_that_is_emptied_in_ωB97M-V": {"percent_on": {"Co 3d": 89, "Co 4s": 8}, "rms_radius_Å": 0.9, "without_that_electron_it_is_a": "doublet"}}, "attachment": {"vertical_electron_affinity": {"eV": {"ωB97M-V": 0.06, "PBE0-D3(BJ)": 0.22, "r²SCAN-D4": 0.29, "B2GP-PLYP-D3(BJ)": -0.12, "CCSD(T)": 0.07}, "agreement": "They disagree on its sign, and span 0.41 eV (683% of ωB97M-V's).", "of_which_eV": {"spin–orbit": 0.0}}, "adiabatic_electron_affinity": {"eV": {"ωB97M-V": 0.8, "PBE0-D3(BJ)": 0.91, "r²SCAN-D4": 1.06, "B2GP-PLYP-D3(BJ)": -0.6, "CCSD(T)": 0.7}, "agreement": "They disagree on its sign, and span 1.66 eV (208% of ωB97M-V's).", "of_which_eV": {"zero-point": 0.09, "spin–orbit": 0.0}}, "anion's_vertical_detachment_energy": {"eV": {"ωB97M-V": 1.83, "PBE0-D3(BJ)": 1.91, "r²SCAN-D4": 2.18, "B2GP-PLYP-D3(BJ)": 1.55, "CCSD(T)": 2.16}, "agreement": "They agree on its sign, and span 0.63 eV (34% of ωB97M-V's).", "of_which_eV": {"spin–orbit": 0.0}}, "the_ion's_relaxation_from_the_neutral's_structure_in_ωB97M-V_eV": -0.64, "the_extra_electron's_orbital_in_the_relaxed_anion_in_ωB97M-V": {"percent_on": {"Co 3d": 66, "C 2p": 18, "O 2p": 5}, "rms_radius_Å": 1.4, "without_that_electron_it_is_a": "triplet"}}, "breaking": {"a_threshold_is": "The least energy that an electron has to bring, for two parts at rest in their lowest forms. An ion can appear later than that, since no barrier or rate of breaking is calculated, and attachment happens only at the molecule's resonances, which aren't calculated either. A negative threshold means that the step gives out energy. To break a bond into neutrals or an ion pair, an electron usually has to excite the molecule first, which can take several eV more than the energy given. Only the breaks that are listed were calculated, and another, such as one within a ligand or the loss of H2 or HX, may need less.", "breaks": [{"parts": [{"species": "Co(CO)2", "name": "dicarbonylcobalt", "spins": {"Co(CO)2": "doublet", "Co(CO)2⁺": "triplet", "Co(CO)2⁻": "singlet"}, "in_ωB97M-V_eV": {"adiabatic ionisation energy": 6.65, "adiabatic electron affinity": 0.69}}, {"species": "allyl", "name": "allyl radical", "spins": {"allyl": "doublet", "allyl⁺": "singlet", "allyl⁻": "singlet"}, "in_ωB97M-V_eV": {"adiabatic ionisation energy": 8.01, "adiabatic electron affinity": 0.49}}], "thresholds": [{"bond dissociation energy at 0 K": "Co(allyl)(CO)2 → Co(CO)2 + allyl", "eV": {"ωB97M-V": 2.38, "PBE0-D3(BJ)": 2.44, "r²SCAN-D4": 2.79, "B2GP-PLYP-D3(BJ)": 2.9, "CCSD(T)": 3.09}, "agreement": "They agree on its sign, and span 0.71 eV (30% of ωB97M-V's).", "of_which_eV": {"zero-point": -0.18, "spin–orbit": -0.01}}, {"dissociative ionisation": "e⁻ + Co(allyl)(CO)2 → Co(CO)2⁺ + allyl + 2 e⁻", "eV": {"ωB97M-V": 9.03, "PBE0-D3(BJ)": 9.29, "r²SCAN-D4": 10.13, "B2GP-PLYP-D3(BJ)": 10.65, "CCSD(T)": 10.23}, "agreement": "They agree on its sign, and span 1.62 eV (18% of ωB97M-V's).", "of_which_eV": {"zero-point": -0.17, "spin–orbit": -0.01}, "dissociation_energy_of_Co(allyl)(CO)2⁺_into_these_in_ωB97M-V_eV": 2.46}, {"dissociative ionisation": "e⁻ + Co(allyl)(CO)2 → Co(CO)2 + allyl⁺ + 2 e⁻", "eV": {"ωB97M-V": 10.39, "PBE0-D3(BJ)": 10.62, "r²SCAN-D4": 11.1, "B2GP-PLYP-D3(BJ)": 10.88, "CCSD(T)": 11.18}, "agreement": "They agree on its sign, and span 0.79 eV (8% of ωB97M-V's).", "of_which_eV": {"zero-point": -0.12, "spin–orbit": -0.01}, "dissociation_energy_of_Co(allyl)(CO)2⁺_into_these_in_ωB97M-V_eV": 3.82}, {"dissociative attachment": "e⁻ + Co(allyl)(CO)2 → Co(CO)2⁻ + allyl", "eV": {"ωB97M-V": 1.69, "PBE0-D3(BJ)": 1.56, "r²SCAN-D4": 1.76, "B2GP-PLYP-D3(BJ)": 3.36, "CCSD(T)": 2.46}, "agreement": "They agree on its sign, and span 1.80 eV (107% of ωB97M-V's).", "of_which_eV": {"zero-point": -0.19, "spin–orbit": -0.01}, "dissociation_energy_of_Co(allyl)(CO)2⁻_into_these_in_ωB97M-V_eV": 2.49}, {"dissociative attachment": "e⁻ + Co(allyl)(CO)2 → Co(CO)2 + allyl⁻", "eV": {"ωB97M-V": 1.89, "PBE0-D3(BJ)": 2.04, "r²SCAN-D4": 2.45, "B2GP-PLYP-D3(BJ)": 2.44, "CCSD(T)": 2.61}, "agreement": "They agree on its sign, and span 0.72 eV (38% of ωB97M-V's).", "of_which_eV": {"zero-point": -0.26, "spin–orbit": -0.01}, "dissociation_energy_of_Co(allyl)(CO)2⁻_into_these_in_ωB97M-V_eV": 2.69}, {"ion pair": "e⁻ + Co(allyl)(CO)2 → Co(CO)2⁺ + allyl⁻ + e⁻", "eV": {"ωB97M-V": 8.55, "PBE0-D3(BJ)": 8.89, "r²SCAN-D4": 9.79, "B2GP-PLYP-D3(BJ)": 10.18, "CCSD(T)": 9.76}, "agreement": "They agree on its sign, and span 1.63 eV (19% of ωB97M-V's).", "of_which_eV": {"zero-point": -0.24, "spin–orbit": -0.01}}]}, {"parts": [{"species": "Co(allyl)(CO)", "name": "(allyl)(carbonyl)cobalt", "spins": {"Co(allyl)(CO)": "triplet", "Co(allyl)(CO)⁺": "doublet", "Co(allyl)(CO)⁻": "doublet"}, "in_ωB97M-V_eV": {"adiabatic ionisation energy": 6.77, "adiabatic electron affinity": 0.98}}, {"species": "CO", "name": "carbon monoxide", "spins": {"CO": "singlet", "CO⁺": "doublet"}, "in_ωB97M-V_eV": {"adiabatic ionisation energy": 14.21}, "notes": ["No form of CO⁻ was found that holds its electron and lies less than 1 eV above CO, in ωB97X-D3(BJ) and without zero-point energy."]}], "thresholds": [{"bond dissociation energy at 0 K": "Co(allyl)(CO)2 → Co(allyl)(CO) + CO", "eV": {"ωB97M-V": 1.33, "PBE0-D3(BJ)": 1.57, "r²SCAN-D4": 2.15, "B2GP-PLYP-D3(BJ)": 2.81, "CCSD(T)": 2.17}, "agreement": "They agree on its sign, and span 1.48 eV (111% of ωB97M-V's).", "of_which_eV": {"zero-point": -0.15, "spin–orbit": 0.0}}, {"dissociative ionisation": "e⁻ + Co(allyl)(CO)2 → Co(allyl)(CO)⁺ + CO + 2 e⁻", "eV": {"ωB97M-V": 8.1, "PBE0-D3(BJ)": 8.49, "r²SCAN-D4": 9.17, "B2GP-PLYP-D3(BJ)": 9.9, "CCSD(T)": 9.02}, "agreement": "They agree on its sign, and span 1.80 eV (22% of ωB97M-V's).", "of_which_eV": {"zero-point": -0.12, "spin–orbit": 0.0}, "dissociation_energy_of_Co(allyl)(CO)2⁺_into_these_in_ωB97M-V_eV": 1.52}, {"dissociative ionisation": "e⁻ + Co(allyl)(CO)2 → Co(allyl)(CO) + CO⁺ + 2 e⁻", "eV": {"ωB97M-V": 15.54, "PBE0-D3(BJ)": 15.55, "r²SCAN-D4": 15.98, "B2GP-PLYP-D3(BJ)": 16.84, "CCSD(T)": 16.17}, "agreement": "They agree on its sign, and span 1.30 eV (8% of ωB97M-V's).", "of_which_eV": {"zero-point": -0.14, "spin–orbit": 0.0}, "dissociation_energy_of_Co(allyl)(CO)2⁺_into_these_in_ωB97M-V_eV": 8.97}, {"dissociative attachment": "e⁻ + Co(allyl)(CO)2 → Co(allyl)(CO)⁻ + CO", "eV": {"ωB97M-V": 0.35, "PBE0-D3(BJ)": 0.59, "r²SCAN-D4": 0.9, "B2GP-PLYP-D3(BJ)": 2.05, "CCSD(T)": 0.89}, "agreement": "They agree on its sign, and span 1.70 eV (486% of ωB97M-V's).", "of_which_eV": {"zero-point": -0.19, "spin–orbit": -0.01}, "dissociation_energy_of_Co(allyl)(CO)2⁻_into_these_in_ωB97M-V_eV": 1.15}, {"ion pair": "e⁻ + Co(allyl)(CO)2 → Co(allyl)(CO)⁻ + CO⁺ + e⁻", "eV": {"ωB97M-V": 14.56, "PBE0-D3(BJ)": 14.57, "r²SCAN-D4": 14.73, "B2GP-PLYP-D3(BJ)": 16.07, "CCSD(T)": 14.89}, "agreement": "They agree on its sign, and span 1.51 eV (10% of ωB97M-V's).", "of_which_eV": {"zero-point": -0.18, "spin–orbit": -0.01}}]}], "notes": ["In ωB97M-V the lowest dissociative ionisation here is e⁻ + Co(allyl)(CO)2 → Co(allyl)(CO)⁺ + CO + 2 e⁻, at 8.10 eV. It's the lowest in the other methods too.", "In ωB97M-V the lowest dissociative attachment here is e⁻ + Co(allyl)(CO)2 → Co(allyl)(CO)⁻ + CO, at 0.35 eV. It's the lowest in the other methods too."]}, "structures": [{"species": "Co(allyl)(CO)2", "spin": "singlet", "in_ωB97X-D3(BJ)": {"parts": [{"part": "Co", "count": 1, "Hirshfeld_charge_e": -0.01}, {"part": "allyl", "count": 1, "distances_Å": {"Co–C": [2.026, 2.032, 2.032]}, "Hirshfeld_charge_e": 0.04}, {"part": "CO", "count": 2, "distances_Å": {"Co–C": 1.759}, "Hirshfeld_charge_e": -0.01}], "angles_degrees": {"C–Co–C": [100], "C–Co–allyl": [130]}, "zero_point_energy_eV": 2.402, "atoms_Å": "Co 0.000 0.000 0.000; C -1.260 1.534 -0.436; C -1.321 0.545 -1.436; C -0.131 0.079 -2.027; H -0.504 2.328 -0.504; H -2.156 1.785 0.137; H -2.224 -0.073 -1.513; H -0.154 -0.795 -2.683; H 0.699 0.777 -2.199; C -0.100 0.276 1.734; O -0.186 0.470 2.858; C 1.144 -1.336 -0.022; O 1.881 -2.210 -0.058"}}, {"species": "Co(allyl)(CO)2⁺", "spin": "doublet", "⟨S²⟩_in_ωB97M-V": 0.8, "spins_relaxed": ["doublet", "quartet"], "starts_relaxed": {"by the learned potential": 44, "by DFT": 4}, "in_ωB97X-D3(BJ)": {"parts": [{"part": "Co", "count": 1, "Hirshfeld_charge_e": 0.26, "Hirshfeld_spin": 1.16}, {"part": "allyl", "count": 1, "distances_Å": {"Co–C": [2.056, 2.056, 2.058]}, "Hirshfeld_charge_e": 0.34, "Hirshfeld_spin": -0.13}, {"part": "CO", "count": 2, "distances_Å": {"Co–C": 1.885}, "Hirshfeld_charge_e": 0.2, "Hirshfeld_spin": -0.01}], "angles_degrees": {"C–Co–C": [103], "C–Co–allyl": [128, 129]}, "zero_point_energy_eV": 2.406, "atoms_Å": "Co 0.000 0.000 0.000; C -1.196 1.605 -0.471; C -1.329 0.604 -1.450; C -0.166 0.088 -2.047; H -0.397 2.355 -0.566; H -2.056 1.903 0.135; H -2.262 0.027 -1.504; H -0.217 -0.804 -2.678; H 0.691 0.752 -2.232; C 0.002 0.449 1.831; O -0.009 0.745 2.915; C 1.262 -1.397 -0.093; O 2.018 -2.225 -0.181"}}, {"species": "Co(allyl)(CO)2⁻", "spin": "doublet", "⟨S²⟩_in_ωB97M-V": 0.79, "starts_relaxed": {"by the learned potential": 22, "by DFT": 2}, "in_ωB97X-D3(BJ)": {"parts": [{"part": "Co", "count": 1, "Hirshfeld_charge_e": -0.07, "Hirshfeld_spin": 0.99}, {"part": "allyl", "count": 1, "distances_Å": {"Co–C": [1.992, 2.121, 2.13]}, "Hirshfeld_charge_e": -0.46, "Hirshfeld_spin": 0.01}, {"part": "CO", "count": 1, "distances_Å": {"Co–C": 1.753}, "Hirshfeld_charge_e": -0.25, "Hirshfeld_spin": -0.04}, {"part": "CO", "count": 1, "distances_Å": {"Co–C": 1.781}, "Hirshfeld_charge_e": -0.22, "Hirshfeld_spin": 0.03}], "angles_degrees": {"C–Co–C": [114], "C–Co–allyl": [116, 122]}, "zero_point_energy_eV": 2.314, "atoms_Å": "Co 0.000 0.000 0.000; C -1.607 1.163 -0.752; C -0.874 0.440 -1.736; C 0.515 0.693 -1.947; H -1.368 2.215 -0.558; H -2.653 0.886 -0.573; H -1.347 -0.417 -2.230; H 1.055 0.071 -2.670; H 0.901 1.713 -1.837; C 1.034 0.870 1.117; O 1.834 1.386 1.790; C 0.404 -1.728 -0.144; O 0.757 -2.826 -0.302"}}], "notes_on_the_results": {"doubts": ["ωB97M-V is 1.22 eV from CCSD(T) for e⁻ + Co(allyl)(CO)2 → Co(CO)2⁺ + allyl⁻ + e⁻ (and over 0.35 eV for the vertical ionisation energy, the adiabatic ionisation energy and 9 more thresholds), so the main value is unsure.", "CCSD(T) is unsure, since its triples move it by 1.56 eV for e⁻ + Co(allyl)(CO)2 → Co(CO)2⁺ + allyl + 2 e⁻ (and over 0.6 eV for the vertical ionisation energy, the adiabatic ionisation energy and 9 more thresholds).", "The double hybrid lies 1.61 eV outside the other functionals' range for e⁻ + Co(allyl)(CO)2 → Co(CO)2⁻ + allyl (and over 0.6 eV for the vertical ionisation energy, the adiabatic ionisation energy, the adiabatic electron affinity and 5 more thresholds). Either side may be wrong, as where one determinant describes a species badly.", "In the reference determinant of CCSD(T), Co(allyl)(CO)2⁺ is a mixture of spins (⟨S²⟩ is 0.95, against 0.75 for a pure doublet), which makes CCSD(T) and B2GP-PLYP-D3(BJ) less sure.", "In the reference determinant of CCSD(T), Co(allyl)(CO)2⁻ is a mixture of spins (⟨S²⟩ is 1.09, against 0.75 for a pure doublet), which makes CCSD(T) and B2GP-PLYP-D3(BJ) less sure.", "In the reference determinant of B2GP-PLYP-D3(BJ), Co(CO)2 is a mixture of spins (⟨S²⟩ is 0.92, against 0.75 for a pure doublet), which makes B2GP-PLYP-D3(BJ) less sure.", "The methods disagree on the spin of Co(CO)2⁻: the triplet is lower in B2GP-PLYP-D3(BJ), by up to 0.11 eV. The relaxed Co(CO)2⁻ is taken as the singlet in every method.", "In ωB97M-V, Co(CO)2⁻ is a mixture of spins (⟨S²⟩ is 1.20, against 0.00 for a pure singlet), and no energy is corrected for that.", "In ωB97M-V, Co(allyl)(CO)⁺ is a mixture of spins (⟨S²⟩ is 0.99, against 0.75 for a pure doublet), and no energy is corrected for that.", "In the reference determinant of CCSD(T), Co(allyl)(CO)⁻ is a mixture of spins (⟨S²⟩ is 1.27, against 0.75 for a pure doublet), which makes CCSD(T) and B2GP-PLYP-D3(BJ) less sure.", "In the reference determinant of B2GP-PLYP-D3(BJ), Co(allyl)(CO)2⁺ at the neutral's structure is a mixture of spins (⟨S²⟩ is 0.96, against 0.75 for a pure doublet), which makes B2GP-PLYP-D3(BJ) less sure.", "In B2GP-PLYP-D3(BJ) the vertical affinity is above the adiabatic one, by up to 0.56 eV in electronic energy, which a method's own lowest structures and states couldn't give. These are single points on ωB97X-D3(BJ)'s, so at least one of the two values is poor there."]}, "run_times": ["ωB97X-D3(BJ) relaxations of a neutral species, with its vibrations, and its single points in four functionals and with spin–orbit coupling, and its ions at that structure, its Hartree–Fock orbitals and its dipole in small fields, in PySCF, 2 runs (11 to 13 atoms): 738 to 1,344 s each on 8 vCPUs (AMD EPYC).", "CCSD(T) in a quadruple-zeta basis, in PySCF, 6 runs (13 atoms): 3,677 to 17,616 s each on 32 vCPUs (AMD EPYC, Intel Xeon).", "search over the ions' shapes, conformers and spins, with the learned potential OrbMol-v2, 4 runs (5 to 13 atoms): 20 to 114 s each on 4 vCPUs (AMD EPYC).", "ωB97X-D3(BJ) relaxations of a cation, with its vibrations, and its single points in four functionals and with spin–orbit coupling, in PySCF, 2 runs (11 to 13 atoms): 1,026 to 1,503 s each on 8 vCPUs (AMD EPYC).", "ωB97X-D3(BJ) relaxations of an anion, with its vibrations, and its single points in four functionals and with spin–orbit coupling, in PySCF, 2 runs (11 to 13 atoms): 1,434 to 1,716 s each on 8 vCPUs (AMD EPYC).", "ωB97X-D3(BJ) relaxations of a neutral species, with its vibrations, and its single points in four functionals and with spin–orbit coupling, and its ions at that structure, its Hartree–Fock orbitals and its dipole in small fields, in PySCF, 3 runs (2 to 8 atoms): 21 to 530 s each on 4 vCPUs (AMD EPYC).", "CCSD(T) in a quadruple-zeta basis, in PySCF, 12 runs (5 to 11 atoms): 399 to 4,857 s each on 16 vCPUs (AMD EPYC).", "ωB97X-D3(BJ) relaxations of a cation, with its vibrations, and its single points in four functionals and with spin–orbit coupling, in PySCF, 3 runs (2 to 8 atoms): 26 to 558 s each on 4 vCPUs (AMD EPYC).", "ωB97X-D3(BJ) relaxations of an anion, with its vibrations, and its single points in four functionals and with spin–orbit coupling, in PySCF, 2 runs (5 to 8 atoms): 205 to 952 s each on 4 vCPUs (AMD EPYC).", "CCSD(T) in a quadruple-zeta basis, in PySCF, 5 runs (2 to 8 atoms): 7 to 119 s each on 4 vCPUs (AMD EPYC).", "search over shapes, conformers and spins, with the learned potential OrbMol-v2 (11 atoms): 93 s on 4 vCPUs (AMD EPYC).", "ωB97X-D3(BJ) relaxations of an anion, in PySCF (2 atoms): 14 s on 4 vCPUs (AMD EPYC)."]}